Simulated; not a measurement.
{"material": "amorphous Be₀.₅Hf₀.₅O₁.₂₉N₀.₁₄ on 4H-SiC", "family": "amorphous insulators on GaN and silicon carbide", "design": {"channel": "4H-SiC", "host": "Be", "guest": "Hf", "share": 0.5, "nitrogen": 0.1}, "what": "one periodic stack of amorphous Be₀.₅Hf₀.₅O₁.₂₉N₀.₁₄ and 4H-SiC(0001), with two interfaces", "formula": "Be23Hf23C120H24N8O69Si120", "method": "Quenched from the melt with the learned potential PET-MAD, and partly relaxed in r²SCAN with the channel's inner planes held. The barriers use this stack's line-up, HSE06 edges for the channel, and dielectric-dependent PBE0 edges for the vibrating glass. The channel is two mirrored halves, whose backs are capped with hydrogen and face each other across a gap.", "check_against_measurements": {"summary": "Barriers for holes were compared with 18 photoemission values from three groups, mostly of simple oxides on GaN. A change of insulator within one group's values was 0.63 eV off, against 1.03 eV for predicting no change, but among the metal oxides alone it was hardly better than predicting no change. Barriers for electrons failed the same check (1.6 eV off, no better than no change), and oxynitrides, the interface's own dipole and the other properties are unchecked.", "properties": {"barrier for holes": {"bar": "missed, with an error in a change of 0.63 eV, where 0.5 was allowed and predicting no change gives 1.03", "least_change_taken_as_resolved": "0.65 eV"}}, "failed": {"barrier for electrons": "an error in a change of 1.63 eV, against a bar of 0.50 and 1.60 for predicting no change"}}, "known_limit": "Against 12 measured cases on GaN and SiC, ten of this method's conduction edges were within about 0.8 eV, as often high as low. MgO's was about 3 eV too low, and that of an oxide of Al and Ti 1.5 eV too high. So a change in the barrier for electrons between insulators was no better than predicting none.", "caveats": ["By our own rule, a cell is partly crystallised if its cations' strongest Bragg peak is over half a perfect crystal's. Glassy ones have 0.15 to 0.4 of it, and some lie between.", "The hybrid's gaps of these glasses can miss those of real films by about 2 eV either way. Silica's is 9.9 eV against a measured 8.9 (Afanas'ev and Stesmans, 2000), and MgO's barriers on GaN are 2.3 eV for holes and 0.1 for electrons, against a measured 1.2 and 2.8 (Supardan and colleagues, 2019)."], "against_photoemission": "This very pair wasn't compared. In the check's Al₂Hf₂O₇ on 4H-SiC, the insulator's conduction edge over the channel's valence edge is 0.24 eV below one group's measured value, and the barrier for holes is 1.01 eV above one group's measured value. In the check's HfO₂ on 4H-SiC, the insulator's conduction edge over the channel's valence edge is 0.23 eV above one group's measured value, and the barrier for holes is 0.57 eV above one group's measured value. Nitrogen moves the valence edge, and this design may miss by another amount.", "quench_ps": 13.8, "partly_crystallised": false, "strongest_bragg_peak_of_the_cations": 0.182, "barriers_ev": {"electrons": 0.66, "holes": 1.951}, "r2scan_gap_at_one_k_point_ev": 2.903, "largest_force_left_ev_angstrom": 0.061, "structure_from_learned_potential": {"lattice_angstrom": [[9.228, 5.328, 0.0], [-9.228, 5.328, 0.0], [0.0, 0.0, 43.628]], "sites_fractional": [["Si", 0.002, 0.5, 0.6264], ["Si", 0.1721, 0.8375, 0.6261], ["Si", 0.0043, 0.999, 0.6301], ["Si", 0.1719, 0.3335, 0.629], ["Si", 0.3363, 0.6699, 0.6274], ["Si", 0.3353, 0.1688, 0.6256], ["Si", 0.5021, 0.5055, 0.6278], ["Si", 0.6649, 0.8338, 0.6306], ["Si", 0.5016, 0.0021, 0.6277], ["Si", 0.6666, 0.3295, 0.6285], ["Si", 0.8383, 0.6684, 0.6306], ["Si", 0.8354, 0.171, 0.6291], ["C", 0.1685, 0.6677, 0.6132], ["C", 0.336, 0.0026, 0.612], ["C", 0.1672, 0.167, 0.6135], ["C", 0.3337, 0.5013, 0.6136], ["C", 0.5024, 0.8349, 0.6139], ["C", 0.5037, 0.3376, 0.614], ["C", 0.6719, 0.6708, 0.6152], ["C", 0.8345, 0.0008, 0.6164], ["C", 0.6702, 0.1675, 0.6131], ["C", 0.8332, 0.4994, 0.6148], ["C", 0.0017, 0.8329, 0.6141], ["C", 0.0043, 0.3337, 0.6142], ["Si", 0.1669, 0.6667, 0.57], ["Si", 0.3337, 0.0004, 0.5697], ["Si", 0.1661, 0.1665, 0.5704], ["Si", 0.3332, 0.4999, 0.5704], ["Si", 0.5008, 0.8337, 0.5706], ["Si", 0.5009, 0.3343, 0.5705], ["Si", 0.6682, 0.6681, 0.5712], ["Si", 0.833, 0.9999, 0.5717], ["Si", 0.6676, 0.1668, 0.5703], ["Si", 0.8326, 0.4999, 0.5708], ["Si", 0.9999, 0.8334, 0.5707], ["Si", 0.0009, 0.3331, 0.5706], ["C", 0.1667, 0.5, 0.5561], ["C", 0.3333, 0.8333, 0.5561], ["C", 0.1667, 1.0, 0.5561], ["C", 0.3333, 0.3333, 0.5561], ["C", 0.5, 0.6667, 0.5561], ["C", 0.5, 0.1667, 0.5561], ["C", 0.6667, 0.5, 0.5561], ["C", 0.8333, 0.8333, 0.5561], ["C", 0.6667, 1.0, 0.5561], ["C", 0.8333, 0.3333, 0.5561], ["C", 0.0, 0.6667, 0.5561], ["C", 0.0, 0.1667, 0.5561], ["Si", 0.1667, 0.5, 0.5127], ["Si", 0.3333, 0.8333, 0.5127], ["Si", 0.1667, 1.0, 0.5127], ["Si", 0.3333, 0.3333, 0.5127], ["Si", 0.5, 0.6667, 0.5127], ["Si", 0.5, 0.1667, 0.5127], ["Si", 0.6667, 0.5, 0.5127], ["Si", 0.8333, 0.8333, 0.5127], ["Si", 0.6667, 1.0, 0.5127], ["Si", 0.8333, 0.3333, 0.5127], ["Si", 0.0, 0.6667, 0.5127], ["Si", 0.0, 0.1667, 0.5127], ["C", 0.1667, 0.6667, 0.4983], ["C", 0.3333, 0.0, 0.4983], ["C", 0.1667, 0.1667, 0.4983], ["C", 0.3333, 0.5, 0.4983], ["C", 0.5, 0.8333, 0.4983], ["C", 0.5, 0.3333, 0.4983], ["C", 0.6667, 0.6667, 0.4983], ["C", 0.8333, 0.0, 0.4983], ["C", 0.6667, 0.1667, 0.4983], ["C", 0.8333, 0.5, 0.4983], ["C", 0.0, 0.8333, 0.4983], ["C", 0.0, 0.3333, 0.4983], ["Si", 0.1667, 0.6667, 0.455], ["Si", 0.3333, 0.0, 0.455], ["Si", 0.1667, 0.1667, 0.455], ["Si", 0.3333, 0.5, 0.455], ["Si", 0.5, 0.8333, 0.455], ["Si", 0.5, 0.3333, 0.455], ["Si", 0.6667, 0.6667, 0.455], ["Si", 0.8333, 0.0, 0.455], ["Si", 0.6667, 0.1667, 0.455], ["Si", 0.8333, 0.5, 0.455], ["Si", 0.0, 0.8333, 0.455], ["Si", 0.0, 0.3333, 0.455], ["C", 1.0, 0.5, 0.4407], ["C", 0.1667, 0.8333, 0.4407], ["C", 0.0, 0.0, 0.4407], ["C", 0.1667, 0.3333, 0.4407], ["C", 0.3333, 0.6667, 0.4407], ["C", 0.3333, 0.1667, 0.4407], ["C", 0.5, 0.5, 0.4407], ["C", 0.6667, 0.8333, 0.4407], ["C", 0.5, 1.0, 0.4407], ["C", 0.6667, 0.3333, 0.4407], ["C", 0.8333, 0.6667, 0.4407], ["C", 0.8333, 0.1667, 0.4407], ["Si", 1.0, 0.5, 0.3973], ["Si", 0.1667, 0.8333, 0.3973], ["Si", 0.0, 0.0, 0.3973], ["Si", 0.1667, 0.3333, 0.3973], ["Si", 0.3333, 0.6667, 0.3973], ["Si", 0.3333, 0.1667, 0.3973], ["Si", 0.5, 0.5, 0.3973], ["Si", 0.6667, 0.8333, 0.3973], ["Si", 0.5, 1.0, 0.3973], ["Si", 0.6667, 0.3333, 0.3973], ["Si", 0.8333, 0.6667, 0.3973], ["Si", 0.8333, 0.1667, 0.3973], ["C", 0.1667, 0.6667, 0.3828], ["C", 0.3333, 0.0, 0.3828], ["C", 0.1667, 0.1667, 0.3828], ["C", 0.3333, 0.5, 0.3828], ["C", 0.5, 0.8333, 0.3828], ["C", 0.5, 0.3333, 0.3828], ["C", 0.6667, 0.6667, 0.3828], ["C", 0.8333, 0.0, 0.3828], ["C", 0.6667, 0.1667, 0.3828], ["C", 0.8333, 0.5, 0.3828], ["C", 0.0, 0.8333, 0.3828], ["C", 0.0, 0.3333, 0.3828], ["H", 0.1667, 0.6667, 0.3583], ["H", 0.3333, 0.0, 0.3583], ["H", 0.1667, 0.1667, 0.3583], ["H", 0.3333, 0.5, 0.3583], ["H", 0.5, 0.8333, 0.3583], ["H", 0.5, 0.3333, 0.3583], ["H", 0.6667, 0.6667, 0.3583], ["H", 0.8333, 0.0, 0.3583], ["H", 0.6667, 0.1667, 0.3583], ["H", 0.8333, 0.5, 0.3583], ["H", 0.0, 0.8333, 0.3583], ["H", 0.0, 0.3333, 0.3583], ["Si", 0.0024, 0.5021, 0.0011], ["Si", 0.1655, 0.8356, 0.0008], ["Si", 0.9981, 0.0064, 0.9996], ["Si", 0.1672, 0.3398, 0.0002], ["Si", 0.335, 0.6687, 0.0017], ["Si", 0.3296, 0.1703, 0.9999], ["Si", 0.5055, 0.5036, 0.9981], ["Si", 0.6646, 0.8321, 0.9993], ["Si", 0.4962, 0.9935, 0.0015], ["Si", 0.6641, 0.3338, 0.9997], ["Si", 0.8358, 0.6669, 0.9991], ["Si", 0.8261, 0.1657, 0.997], ["C", 0.1676, 0.669, 0.0154], ["C", 0.3324, 0.0025, 0.0138], ["C", 0.165, 0.1713, 0.0148], ["C", 0.3368, 0.5019, 0.014], ["C", 0.4997, 0.832, 0.0159], ["C", 0.4993, 0.3354, 0.0138], ["C", 0.67, 0.6678, 0.0137], ["C", 0.8297, 0.0017, 0.0133], ["C", 0.6624, 0.1658, 0.0139], ["C", 0.8336, 0.5, 0.0138], ["C", 0.9984, 0.8365, 0.0136], ["C", 0.9965, 0.3321, 0.0135], ["Si", 0.1668, 0.6671, 0.0582], ["Si", 0.3333, 0.0006, 0.0576], ["Si", 0.1663, 0.1677, 0.0577], ["Si", 0.3344, 0.4999, 0.0575], ["Si", 0.5002, 0.8331, 0.0584], ["Si", 0.4998, 0.3338, 0.0573], ["Si", 0.6674, 0.6669, 0.0572], ["Si", 0.8326, 0.0007, 0.057], ["Si", 0.6663, 0.1666, 0.0574], ["Si", 0.8332, 0.5, 0.0575], ["Si", 0.9991, 0.8338, 0.0574], ["Si", 0.9989, 0.3323, 0.0573], ["C", 0.1667, 0.5, 0.072], ["C", 0.3333, 0.8333, 0.072], ["C", 0.1667, 1.0, 0.072], ["C", 0.3333, 0.3333, 0.072], ["C", 0.5, 0.6667, 0.072], ["C", 0.5, 0.1667, 0.072], ["C", 0.6667, 0.5, 0.072], ["C", 0.8333, 0.8333, 0.072], ["C", 0.6667, 1.0, 0.072], ["C", 0.8333, 0.3333, 0.072], ["C", 0.0, 0.6667, 0.072], ["C", 0.0, 0.1667, 0.072], ["Si", 0.1667, 0.5, 0.1154], ["Si", 0.3333, 0.8333, 0.1154], ["Si", 0.1667, 1.0, 0.1154], ["Si", 0.3333, 0.3333, 0.1154], ["Si", 0.5, 0.6667, 0.1154], ["Si", 0.5, 0.1667, 0.1154], ["Si", 0.6667, 0.5, 0.1154], ["Si", 0.8333, 0.8333, 0.1154], ["Si", 0.6667, 1.0, 0.1154], ["Si", 0.8333, 0.3333, 0.1154], ["Si", 0.0, 0.6667, 0.1154], ["Si", 0.0, 0.1667, 0.1154], ["C", 0.1667, 0.6667, 0.1299], ["C", 0.3333, 0.0, 0.1299], ["C", 0.1667, 0.1667, 0.1299], ["C", 0.3333, 0.5, 0.1299], ["C", 0.5, 0.8333, 0.1299], ["C", 0.5, 0.3333, 0.1299], ["C", 0.6667, 0.6667, 0.1299], ["C", 0.8333, 0.0, 0.1299], ["C", 0.6667, 0.1667, 0.1299], ["C", 0.8333, 0.5, 0.1299], ["C", 0.0, 0.8333, 0.1299], ["C", 0.0, 0.3333, 0.1299], ["Si", 0.1667, 0.6667, 0.1731], ["Si", 0.3333, 0.0, 0.1731], ["Si", 0.1667, 0.1667, 0.1731], ["Si", 0.3333, 0.5, 0.1731], ["Si", 0.5, 0.8333, 0.1731], ["Si", 0.5, 0.3333, 0.1731], ["Si", 0.6667, 0.6667, 0.1731], ["Si", 0.8333, 0.0, 0.1731], ["Si", 0.6667, 0.1667, 0.1731], ["Si", 0.8333, 0.5, 0.1731], ["Si", 0.0, 0.8333, 0.1731], ["Si", 0.0, 0.3333, 0.1731], ["C", 1.0, 0.5, 0.1874], ["C", 0.1667, 0.8333, 0.1874], ["C", 0.0, 0.0, 0.1874], ["C", 0.1667, 0.3333, 0.1874], ["C", 0.3333, 0.6667, 0.1874], ["C", 0.3333, 0.1667, 0.1874], ["C", 0.5, 0.5, 0.1874], ["C", 0.6667, 0.8333, 0.1874], ["C", 0.5, 1.0, 0.1874], ["C", 0.6667, 0.3333, 0.1874], ["C", 0.8333, 0.6667, 0.1874], ["C", 0.8333, 0.1667, 0.1874], ["Si", 1.0, 0.5, 0.2308], ["Si", 0.1667, 0.8333, 0.2308], ["Si", 0.0, 0.0, 0.2308], ["Si", 0.1667, 0.3333, 0.2308], ["Si", 0.3333, 0.6667, 0.2308], ["Si", 0.3333, 0.1667, 0.2308], ["Si", 0.5, 0.5, 0.2308], ["Si", 0.6667, 0.8333, 0.2308], ["Si", 0.5, 1.0, 0.2308], ["Si", 0.6667, 0.3333, 0.2308], ["Si", 0.8333, 0.6667, 0.2308], ["Si", 0.8333, 0.1667, 0.2308], ["C", 0.1667, 0.6667, 0.2453], ["C", 0.3333, 0.0, 0.2453], ["C", 0.1667, 0.1667, 0.2453], ["C", 0.3333, 0.5, 0.2453], ["C", 0.5, 0.8333, 0.2453], ["C", 0.5, 0.3333, 0.2453], ["C", 0.6667, 0.6667, 0.2453], ["C", 0.8333, 0.0, 0.2453], ["C", 0.6667, 0.1667, 0.2453], ["C", 0.8333, 0.5, 0.2453], ["C", 0.0, 0.8333, 0.2453], ["C", 0.0, 0.3333, 0.2453], ["H", 0.1667, 0.6667, 0.2698], ["H", 0.3333, 0.0, 0.2698], ["H", 0.1667, 0.1667, 0.2698], ["H", 0.3333, 0.5, 0.2698], ["H", 0.5, 0.8333, 0.2698], ["H", 0.5, 0.3333, 0.2698], ["H", 0.6667, 0.6667, 0.2698], ["H", 0.8333, 0.0, 0.2698], ["H", 0.6667, 0.1667, 0.2698], ["H", 0.8333, 0.5, 0.2698], ["H", 0.0, 0.8333, 0.2698], ["H", 0.0, 0.3333, 0.2698], ["O", 0.8128, 0.7969, 0.8412], ["Hf", 0.5107, 0.3231, 0.7324], ["Be", 0.6126, 0.3769, 0.8637], ["Be", 0.4996, 0.6107, 0.7805], ["O", 0.5862, 0.8282, 0.8544], ["O", 0.924, 0.3824, 0.7773], ["O", 0.8183, 0.9453, 0.8923], ["O", 0.6856, 0.4924, 0.8309], ["Hf", 0.5804, 0.6212, 0.8431], ["Be", 0.4974, 0.8074, 0.9498], ["O", 0.1679, 0.473, 0.8049], ["O", 0.1658, 0.314, 0.7683], ["O", 0.7947, 0.0987, 0.7753], ["O", 0.4056, 0.419, 0.715], ["Hf", 0.401, 0.8174, 0.7717], ["Hf", 0.9576, 0.8677, 0.8807], ["O", 0.0304, 0.5182, 0.9635], ["O", 0.4326, 0.4789, 0.8035], ["Hf", 0.983, 0.8352, 0.8077], ["O", 0.6981, 0.2035, 0.7353], ["Be", 0.6596, 0.1641, 0.8257], ["N", 0.4318, 0.1126, 0.9091], ["Be", 0.2653, 0.5947, 0.8272], ["O", 0.0711, 0.256, 0.8977], ["O", 0.8448, 0.6527, 0.9607], ["O", 0.85, 0.1953, 0.6673], ["Hf", 0.828, 0.3419, 0.7001], ["O", 0.4107, 0.6346, 0.7566], ["O", 0.1674, 0.581, 0.9166], ["O", 0.0032, 0.5014, 0.6646], ["O", 0.5526, 0.9241, 0.7374], ["O", 0.5048, 0.8132, 0.9127], ["O", 0.8149, 0.0003, 0.7175], ["Hf", 0.8434, 0.661, 0.7144], ["O", 0.9886, 0.3137, 0.7206], ["Hf", 0.9933, 0.2305, 0.8032], ["O", 0.1793, 0.3238, 0.6673], ["Hf", 0.825, 0.5007, 0.7921], ["Be", 0.5092, 0.0559, 0.7354], ["O", 0.1969, 0.8222, 0.9028], ["Be", 0.5163, 0.1002, 0.8784], ["O", 0.6203, 0.737, 0.7991], ["Hf", 0.4605, 0.6248, 0.6987], ["O", 0.4906, 0.5213, 0.6645], ["O", 0.6808, 0.7115, 0.7158], ["O", 0.9685, 0.6469, 0.8189], ["Be", 0.3043, 0.0507, 0.7797], ["N", 0.1147, 0.9397, 0.8454], ["Be", 0.7218, 0.0299, 0.7416], ["O", 0.6209, 0.4398, 0.7716], ["O", 0.7993, 0.1657, 0.9599], ["O", 0.1571, 0.8304, 0.9634], ["Be", 0.2843, 0.9711, 0.843], ["O", 0.9754, 0.5408, 0.7196], ["O", 0.6285, 0.6621, 0.8913], ["Be", 0.732, 0.8609, 0.6987], ["Be", 0.2619, 0.9896, 0.9091], ["Be", 0.4956, 0.1501, 0.6776], ["N", 0.1769, 0.249, 0.8292], ["Be", 0.1846, 0.523, 0.9496], ["O", 0.3462, 0.1697, 0.6632], ["Hf", 0.6124, 0.1502, 0.9386], ["O", 0.1246, 0.0158, 0.9076], ["O", 0.3128, 0.1767, 0.9629], ["N", 0.323, 0.5713, 0.8608], ["O", 0.6444, 0.8235, 0.6686], ["O", 0.9048, 0.6851, 0.7631], ["Be", 0.4563, 0.2732, 0.9076], ["Be", 0.2605, 0.3881, 0.8018], ["Be", 0.2765, 0.3068, 0.6932], ["O", 0.6857, 0.1373, 0.897], ["O", 0.3492, 0.7516, 0.816], ["Hf", 0.865, 0.1459, 0.8833], ["O", 0.6233, 0.3991, 0.9009], ["Hf", 0.2029, 0.0143, 0.6952], ["O", 0.851, 0.6693, 0.6683], ["O", 0.6572, 0.3297, 0.9617], ["O", 0.4971, 0.0166, 0.6641], ["Hf", 0.6763, 0.5714, 0.9274], ["O", 0.4136, 0.0098, 0.7668], ["N", 0.4301, 0.1232, 0.7129], ["O", 0.7116, 0.4504, 0.7144], ["O", 0.6385, 0.8177, 0.9627], ["O", 0.5298, 0.5119, 0.9605], ["N", 0.0218, 0.0031, 0.6688], ["Hf", 0.1495, 0.6645, 0.6911], ["O", 0.5781, 0.9942, 0.8134], ["Hf", 0.7385, 0.942, 0.8163], ["O", 0.4605, 0.387, 0.8547], ["Hf", 0.3235, 0.732, 0.8896], ["O", 0.1865, 0.8403, 0.6639], ["Be", 0.1924, 0.1056, 0.8303], ["O", 0.8957, 0.6847, 0.9042], ["O", 0.0057, 0.0327, 0.9628], ["Be", 0.7606, 0.2299, 0.7701], ["Hf", 0.0473, 0.6797, 0.9337], ["O", 0.585, 0.222, 0.8513], ["O", 0.3396, 0.3188, 0.9088], ["O", 0.6563, 0.3014, 0.6661], ["O", 0.675, 0.2661, 0.7977], ["Be", 0.093, 0.7846, 0.7543], ["Be", 0.4727, 0.8771, 0.8363], ["O", 0.0858, 0.8119, 0.7172], ["Hf", 0.1254, 0.4816, 0.7518], ["O", 0.946, 0.0117, 0.8009], ["Be", 0.2222, 0.2259, 0.7513], ["O", 0.1715, 0.363, 0.9616], ["O", 0.2454, 0.5678, 0.7129], ["Hf", 0.9918, 0.148, 0.6951], ["O", 0.4946, 0.9687, 0.9634], ["O", 0.1891, 0.7037, 0.7588], ["O", 0.143, 0.9231, 0.7763], ["O", 0.3367, 0.6681, 0.9637], ["N", 0.173, 0.168, 0.7173], ["O", 0.3356, 0.1002, 0.8183], ["Be", 0.6342, 0.8178, 0.8907], ["O", 0.3348, 0.6765, 0.6652], ["Hf", 0.2602, 0.3616, 0.8701], ["Hf", 0.4993, 0.3152, 0.8091], ["Hf", 0.1618, 0.1855, 0.9365], ["O", 0.3528, 0.222, 0.7686], ["O", 0.395, 0.9321, 0.8602], ["N", 0.8408, 0.1617, 0.8383]]}, "structure_after_r2scan": {"lattice_angstrom": [[9.228, 5.328, 0.0], [-9.228, 5.328, 0.0], [0.0, 0.0, 43.628]], "sites_fractional": [["Si", 0.0019, 0.4984, 0.6266], ["Si", 0.1721, 0.8362, 0.6262], ["Si", 0.0046, 0.9983, 0.6303], ["Si", 0.1725, 0.3328, 0.6291], ["Si", 0.3359, 0.6686, 0.6266], ["Si", 0.336, 0.1665, 0.6257], ["Si", 0.5021, 0.5032, 0.627], ["Si", 0.665, 0.8327, 0.6302], ["Si", 0.5021, 0.001, 0.6279], ["Si", 0.6672, 0.3284, 0.6286], ["Si", 0.8382, 0.6665, 0.6306], ["Si", 0.8358, 0.1702, 0.629], ["C", 0.168, 0.6666, 0.6132], ["C", 0.3362, 0.0007, 0.612], ["C", 0.1682, 0.1663, 0.6137], ["C", 0.334, 0.5001, 0.6133], ["C", 0.5026, 0.8342, 0.6138], ["C", 0.5039, 0.3357, 0.6139], ["C", 0.6721, 0.6696, 0.6151], ["C", 0.8348, 0.0001, 0.6165], ["C", 0.6703, 0.1664, 0.6132], ["C", 0.8335, 0.4983, 0.6148], ["C", 0.0017, 0.832, 0.6143], ["C", 0.0047, 0.3329, 0.6143], ["Si", 0.1668, 0.6666, 0.57], ["Si", 0.3337, 0.9999, 0.5697], ["Si", 0.1664, 0.1664, 0.5706], ["Si", 0.3328, 0.4995, 0.5703], ["Si", 0.501, 0.8338, 0.5705], ["Si", 0.5011, 0.3339, 0.5704], ["Si", 0.6683, 0.6678, 0.5711], ["Si", 0.8331, 0.9997, 0.5716], ["Si", 0.6675, 0.1665, 0.5704], ["Si", 0.8327, 0.4996, 0.5709], ["Si", 0.9998, 0.8331, 0.5709], ["Si", 0.0009, 0.3328, 0.5706], ["C", 0.1667, 0.5, 0.5561], ["C", 0.3333, 0.8333, 0.5561], ["C", 0.1667, 1.0, 0.5561], ["C", 0.3333, 0.3333, 0.5561], ["C", 0.5, 0.6667, 0.5561], ["C", 0.5, 0.1667, 0.5561], ["C", 0.6667, 0.5, 0.5561], ["C", 0.8333, 0.8333, 0.5561], ["C", 0.6667, 1.0, 0.5561], ["C", 0.8333, 0.3333, 0.5561], ["C", 0.0, 0.6667, 0.5561], ["C", 0.0, 0.1667, 0.5561], ["Si", 0.1667, 0.5, 0.5127], ["Si", 0.3333, 0.8333, 0.5127], ["Si", 0.1667, 1.0, 0.5127], ["Si", 0.3333, 0.3333, 0.5127], ["Si", 0.5, 0.6667, 0.5127], ["Si", 0.5, 0.1667, 0.5127], ["Si", 0.6667, 0.5, 0.5127], ["Si", 0.8333, 0.8333, 0.5127], ["Si", 0.6667, 1.0, 0.5127], ["Si", 0.8333, 0.3333, 0.5127], ["Si", 0.0, 0.6667, 0.5127], ["Si", 0.0, 0.1667, 0.5127], ["C", 0.1667, 0.6667, 0.4983], ["C", 0.3333, 0.0, 0.4983], ["C", 0.1667, 0.1667, 0.4983], ["C", 0.3333, 0.5, 0.4983], ["C", 0.5, 0.8333, 0.4983], ["C", 0.5, 0.3333, 0.4983], ["C", 0.6667, 0.6667, 0.4983], ["C", 0.8333, 0.0, 0.4983], ["C", 0.6667, 0.1667, 0.4983], ["C", 0.8333, 0.5, 0.4983], ["C", 0.0, 0.8333, 0.4983], ["C", 0.0, 0.3333, 0.4983], ["Si", 0.1667, 0.6667, 0.455], ["Si", 0.3333, 0.0, 0.455], ["Si", 0.1667, 0.1667, 0.455], ["Si", 0.3333, 0.5, 0.455], ["Si", 0.5, 0.8333, 0.455], ["Si", 0.5, 0.3333, 0.455], ["Si", 0.6667, 0.6667, 0.455], ["Si", 0.8333, 0.0, 0.455], ["Si", 0.6667, 0.1667, 0.455], ["Si", 0.8333, 0.5, 0.455], ["Si", 0.0, 0.8333, 0.455], ["Si", 0.0, 0.3333, 0.455], ["C", 1.0, 0.5, 0.4407], ["C", 0.1667, 0.8333, 0.4407], ["C", 0.0, 0.0, 0.4407], ["C", 0.1667, 0.3333, 0.4407], ["C", 0.3333, 0.6667, 0.4407], ["C", 0.3333, 0.1667, 0.4407], ["C", 0.5, 0.5, 0.4407], ["C", 0.6667, 0.8333, 0.4407], ["C", 0.5, 1.0, 0.4407], ["C", 0.6667, 0.3333, 0.4407], ["C", 0.8333, 0.6667, 0.4407], ["C", 0.8333, 0.1667, 0.4407], ["Si", 1.0, 0.5, 0.3973], ["Si", 0.1667, 0.8333, 0.3973], ["Si", 0.0, 0.0, 0.3973], ["Si", 0.1667, 0.3333, 0.3973], ["Si", 0.3333, 0.6667, 0.3973], ["Si", 0.3333, 0.1667, 0.3973], ["Si", 0.5, 0.5, 0.3973], ["Si", 0.6667, 0.8333, 0.3973], ["Si", 0.5, 1.0, 0.3973], ["Si", 0.6667, 0.3333, 0.3973], ["Si", 0.8333, 0.6667, 0.3973], ["Si", 0.8333, 0.1667, 0.3973], ["C", 0.1667, 0.6667, 0.3828], ["C", 0.3333, 0.0, 0.3828], ["C", 0.1667, 0.1667, 0.3828], ["C", 0.3333, 0.5, 0.3828], ["C", 0.5, 0.8333, 0.3828], ["C", 0.5, 0.3333, 0.3828], ["C", 0.6667, 0.6667, 0.3828], ["C", 0.8333, 0.0, 0.3828], ["C", 0.6667, 0.1667, 0.3828], ["C", 0.8333, 0.5, 0.3828], ["C", 0.0, 0.8333, 0.3828], ["C", 0.0, 0.3333, 0.3828], ["H", 0.1667, 0.6667, 0.3583], ["H", 0.3333, 0.0, 0.3583], ["H", 0.1667, 0.1667, 0.3583], ["H", 0.3333, 0.5, 0.3583], ["H", 0.5, 0.8333, 0.3583], ["H", 0.5, 0.3333, 0.3583], ["H", 0.6667, 0.6667, 0.3583], ["H", 0.8333, 0.0, 0.3583], ["H", 0.6667, 0.1667, 0.3583], ["H", 0.8333, 0.5, 0.3583], ["H", 0.0, 0.8333, 0.3583], ["H", 0.0, 0.3333, 0.3583], ["Si", 0.0004, 0.5, 0.0011], ["Si", 0.1636, 0.8335, 0.0007], ["Si", 0.9955, 0.0031, 0.9998], ["Si", 0.1648, 0.3376, 0.0003], ["Si", 0.3326, 0.6663, 0.0017], ["Si", 0.3273, 0.1679, 1.0], ["Si", 0.5027, 0.501, 0.9986], ["Si", 0.6625, 0.8296, 0.9992], ["Si", 0.4943, 0.9917, 0.0017], ["Si", 0.6617, 0.3318, 1.0], ["Si", 0.8335, 0.6649, 0.9993], ["Si", 0.8243, 0.1641, 0.9971], ["C", 0.1657, 0.6674, 0.0153], ["C", 0.3307, 0.0005, 0.0138], ["C", 0.1629, 0.1691, 0.0148], ["C", 0.3345, 0.4999, 0.0141], ["C", 0.4979, 0.8301, 0.0158], ["C", 0.497, 0.3332, 0.014], ["C", 0.668, 0.666, 0.0138], ["C", 0.8276, 0.9995, 0.0132], ["C", 0.6608, 0.1643, 0.014], ["C", 0.8317, 0.498, 0.0138], ["C", 0.997, 0.8344, 0.0137], ["C", 0.9948, 0.3305, 0.0135], ["Si", 0.1667, 0.6669, 0.0581], ["Si", 0.3329, 0.0003, 0.0576], ["Si", 0.1659, 0.1675, 0.0577], ["Si", 0.334, 0.4996, 0.0576], ["Si", 0.4998, 0.8326, 0.0583], ["Si", 0.4993, 0.3334, 0.0574], ["Si", 0.6672, 0.6666, 0.0572], ["Si", 0.832, 0.0001, 0.0569], ["Si", 0.6657, 0.1662, 0.0574], ["Si", 0.8329, 0.4995, 0.0575], ["Si", 0.9989, 0.8334, 0.0574], ["Si", 0.9984, 0.3318, 0.0573], ["C", 0.1667, 0.5, 0.072], ["C", 0.3333, 0.8333, 0.072], ["C", 0.1667, 1.0, 0.072], ["C", 0.3333, 0.3333, 0.072], ["C", 0.5, 0.6667, 0.072], ["C", 0.5, 0.1667, 0.072], ["C", 0.6667, 0.5, 0.072], ["C", 0.8333, 0.8333, 0.072], ["C", 0.6667, 1.0, 0.072], ["C", 0.8333, 0.3333, 0.072], ["C", 0.0, 0.6667, 0.072], ["C", 0.0, 0.1667, 0.072], ["Si", 0.1667, 0.5, 0.1154], ["Si", 0.3333, 0.8333, 0.1154], ["Si", 0.1667, 1.0, 0.1154], ["Si", 0.3333, 0.3333, 0.1154], ["Si", 0.5, 0.6667, 0.1154], ["Si", 0.5, 0.1667, 0.1154], ["Si", 0.6667, 0.5, 0.1154], ["Si", 0.8333, 0.8333, 0.1154], ["Si", 0.6667, 1.0, 0.1154], ["Si", 0.8333, 0.3333, 0.1154], ["Si", 0.0, 0.6667, 0.1154], ["Si", 0.0, 0.1667, 0.1154], ["C", 0.1667, 0.6667, 0.1299], ["C", 0.3333, 0.0, 0.1299], ["C", 0.1667, 0.1667, 0.1299], ["C", 0.3333, 0.5, 0.1299], ["C", 0.5, 0.8333, 0.1299], ["C", 0.5, 0.3333, 0.1299], ["C", 0.6667, 0.6667, 0.1299], ["C", 0.8333, 0.0, 0.1299], ["C", 0.6667, 0.1667, 0.1299], ["C", 0.8333, 0.5, 0.1299], ["C", 0.0, 0.8333, 0.1299], ["C", 0.0, 0.3333, 0.1299], ["Si", 0.1667, 0.6667, 0.1731], ["Si", 0.3333, 0.0, 0.1731], ["Si", 0.1667, 0.1667, 0.1731], ["Si", 0.3333, 0.5, 0.1731], ["Si", 0.5, 0.8333, 0.1731], ["Si", 0.5, 0.3333, 0.1731], ["Si", 0.6667, 0.6667, 0.1731], ["Si", 0.8333, 0.0, 0.1731], ["Si", 0.6667, 0.1667, 0.1731], ["Si", 0.8333, 0.5, 0.1731], ["Si", 0.0, 0.8333, 0.1731], ["Si", 0.0, 0.3333, 0.1731], ["C", 1.0, 0.5, 0.1874], ["C", 0.1667, 0.8333, 0.1874], ["C", 0.0, 0.0, 0.1874], ["C", 0.1667, 0.3333, 0.1874], ["C", 0.3333, 0.6667, 0.1874], ["C", 0.3333, 0.1667, 0.1874], ["C", 0.5, 0.5, 0.1874], ["C", 0.6667, 0.8333, 0.1874], ["C", 0.5, 1.0, 0.1874], ["C", 0.6667, 0.3333, 0.1874], ["C", 0.8333, 0.6667, 0.1874], ["C", 0.8333, 0.1667, 0.1874], ["Si", 1.0, 0.5, 0.2308], ["Si", 0.1667, 0.8333, 0.2308], ["Si", 0.0, 0.0, 0.2308], ["Si", 0.1667, 0.3333, 0.2308], ["Si", 0.3333, 0.6667, 0.2308], ["Si", 0.3333, 0.1667, 0.2308], ["Si", 0.5, 0.5, 0.2308], ["Si", 0.6667, 0.8333, 0.2308], ["Si", 0.5, 1.0, 0.2308], ["Si", 0.6667, 0.3333, 0.2308], ["Si", 0.8333, 0.6667, 0.2308], ["Si", 0.8333, 0.1667, 0.2308], ["C", 0.1667, 0.6667, 0.2453], ["C", 0.3333, 0.0, 0.2453], ["C", 0.1667, 0.1667, 0.2453], ["C", 0.3333, 0.5, 0.2453], ["C", 0.5, 0.8333, 0.2453], ["C", 0.5, 0.3333, 0.2453], ["C", 0.6667, 0.6667, 0.2453], ["C", 0.8333, 0.0, 0.2453], ["C", 0.6667, 0.1667, 0.2453], ["C", 0.8333, 0.5, 0.2453], ["C", 0.0, 0.8333, 0.2453], ["C", 0.0, 0.3333, 0.2453], ["H", 0.1667, 0.6667, 0.2698], ["H", 0.3333, 0.0, 0.2698], ["H", 0.1667, 0.1667, 0.2698], ["H", 0.3333, 0.5, 0.2698], ["H", 0.5, 0.8333, 0.2698], ["H", 0.5, 0.3333, 0.2698], ["H", 0.6667, 0.6667, 0.2698], ["H", 0.8333, 0.0, 0.2698], ["H", 0.6667, 0.1667, 0.2698], ["H", 0.8333, 0.5, 0.2698], ["H", 0.0, 0.8333, 0.2698], ["H", 0.0, 0.3333, 0.2698], ["O", 0.803, 0.789, 0.841], ["Hf", 0.5027, 0.3226, 0.7327], ["Be", 0.6048, 0.3697, 0.8645], ["Be", 0.4772, 0.5963, 0.7834], ["O", 0.5787, 0.8255, 0.8555], ["O", 0.9219, 0.3799, 0.7771], ["O", 0.8134, 0.9411, 0.8919], ["O", 0.6767, 0.4852, 0.8316], ["Hf", 0.569, 0.6118, 0.8446], ["Be", 0.4932, 0.8005, 0.9499], ["O", 0.1574, 0.4623, 0.8075], ["O", 0.1588, 0.3062, 0.7699], ["O", 0.7913, 0.0934, 0.7764], ["O", 0.4025, 0.4258, 0.7155], ["Hf", 0.3976, 0.817, 0.7754], ["Hf", 0.9514, 0.8603, 0.8811], ["O", 0.0281, 0.5149, 0.9634], ["O", 0.4219, 0.4645, 0.8053], ["Hf", 0.9741, 0.8261, 0.8083], ["O", 0.7038, 0.1922, 0.7352], ["Be", 0.6558, 0.1571, 0.8261], ["N", 0.4263, 0.1073, 0.9096], ["Be", 0.2565, 0.5866, 0.8289], ["O", 0.0645, 0.2502, 0.8984], ["O", 0.8415, 0.6512, 0.961], ["O", 0.8508, 0.1937, 0.6672], ["Hf", 0.8288, 0.3404, 0.7004], ["O", 0.3714, 0.6134, 0.7637], ["O", 0.1663, 0.5766, 0.9163], ["O", 0.0039, 0.4991, 0.6647], ["O", 0.5451, 0.9152, 0.7396], ["O", 0.4989, 0.8088, 0.913], ["O", 0.81, 0.9998, 0.7176], ["Hf", 0.8412, 0.656, 0.7146], ["O", 0.9967, 0.3198, 0.7203], ["Hf", 0.9842, 0.2231, 0.8039], ["O", 0.179, 0.3251, 0.6676], ["Hf", 0.8192, 0.4936, 0.7923], ["Be", 0.4997, 0.0464, 0.7365], ["O", 0.192, 0.8163, 0.9025], ["Be", 0.511, 0.0964, 0.8788], ["O", 0.5993, 0.7282, 0.8002], ["Hf", 0.4632, 0.6276, 0.6955], ["O", 0.4915, 0.5167, 0.6639], ["O", 0.6778, 0.7092, 0.7156], ["O", 0.9586, 0.6377, 0.8199], ["Be", 0.2952, 0.0466, 0.7802], ["N", 0.1077, 0.93, 0.8458], ["Be", 0.7158, 0.0329, 0.7413], ["O", 0.6138, 0.4329, 0.7723], ["O", 0.7969, 0.1645, 0.9601], ["O", 0.1552, 0.8263, 0.9632], ["Be", 0.2792, 0.9648, 0.8435], ["O", 0.9719, 0.5425, 0.7189], ["O", 0.6229, 0.6582, 0.892], ["Be", 0.7298, 0.8594, 0.6993], ["Be", 0.2559, 0.9836, 0.9095], ["Be", 0.4964, 0.148, 0.6778], ["N", 0.1662, 0.2382, 0.8306], ["Be", 0.1818, 0.5193, 0.9495], ["O", 0.3478, 0.1626, 0.6632], ["Hf", 0.6081, 0.1472, 0.939], ["O", 0.1177, 0.0086, 0.9078], ["O", 0.3087, 0.1725, 0.963], ["N", 0.325, 0.5633, 0.8613], ["O", 0.6431, 0.8204, 0.6685], ["O", 0.8986, 0.6792, 0.7636], ["Be", 0.4511, 0.2682, 0.909], ["Be", 0.2497, 0.3768, 0.8038], ["Be", 0.2702, 0.3135, 0.6953], ["O", 0.6816, 0.1342, 0.8975], ["O", 0.3309, 0.7472, 0.8199], ["Hf", 0.8587, 0.1413, 0.8839], ["O", 0.6179, 0.3943, 0.9017], ["Hf", 0.2009, 0.0143, 0.6951], ["O", 0.8489, 0.6649, 0.6685], ["O", 0.6533, 0.3272, 0.9619], ["O", 0.4994, 0.0146, 0.6644], ["Hf", 0.6715, 0.5672, 0.9283], ["O", 0.4013, 0.0026, 0.767], ["N", 0.4342, 0.1249, 0.7136], ["O", 0.7078, 0.4444, 0.7159], ["O", 0.6355, 0.8125, 0.9626], ["O", 0.525, 0.5074, 0.9609], ["N", 0.0219, 0.0034, 0.6693], ["Hf", 0.1479, 0.6629, 0.6912], ["O", 0.5651, 0.9826, 0.8128], ["Hf", 0.7301, 0.9333, 0.8168], ["O", 0.4528, 0.3759, 0.856], ["Hf", 0.3207, 0.728, 0.8892], ["O", 0.1844, 0.8382, 0.6642], ["Be", 0.1829, 0.0957, 0.8308], ["O", 0.8901, 0.6787, 0.9044], ["O", 0.0007, 0.0255, 0.9629], ["Be", 0.7614, 0.2267, 0.7703], ["Hf", 0.0444, 0.6757, 0.9338], ["O", 0.5811, 0.2171, 0.8515], ["O", 0.3337, 0.3121, 0.9098], ["O", 0.6585, 0.3018, 0.6663], ["O", 0.6713, 0.2587, 0.7977], ["Be", 0.0894, 0.7828, 0.7551], ["Be", 0.4663, 0.8736, 0.8377], ["O", 0.0858, 0.8126, 0.7181], ["Hf", 0.136, 0.4876, 0.7537], ["O", 0.9379, 0.0042, 0.8024], ["Be", 0.2148, 0.2191, 0.7526], ["O", 0.1678, 0.3594, 0.9617], ["O", 0.2538, 0.5815, 0.7141], ["Hf", 0.9889, 0.1477, 0.6956], ["O", 0.4923, 0.9665, 0.9636], ["O", 0.1825, 0.7027, 0.7617], ["O", 0.1333, 0.921, 0.7769], ["O", 0.3341, 0.6641, 0.9636], ["N", 0.1735, 0.1696, 0.7178], ["O", 0.3282, 0.0936, 0.8188], ["Be", 0.6289, 0.8144, 0.891], ["O", 0.3328, 0.6722, 0.6644], ["Hf", 0.2538, 0.3522, 0.8711], ["Hf", 0.4942, 0.3075, 0.81], ["Hf", 0.1556, 0.1796, 0.9373], ["O", 0.3463, 0.2163, 0.7692], ["O", 0.3946, 0.9345, 0.8614], ["N", 0.8266, 0.1525, 0.8388]]}, "definitions": "The barrier for holes is the channel's valence edge less the insulator's, and that for electrons is the insulator's conduction edge less the channel's. By our own rule, the glass's valence edge passes over one filled level for every 20 anions, which in oxides usually puts it 0.2 to 0.7 eV under the highest, and with nitrogen can put it further. Its conduction edge passes over up to as many empty levels that are spread over fewer than ten atoms.", "run_times": ["r²SCAN and HSE06 on the channel's crystal (8 atoms): 8 s on 16 vCPUs (Intel Xeon).", "melt, quench and vibrations of the glass with PET-MAD, 6 runs (117 atoms): 2,008 to 2,180 s each on 4 vCPUs (AMD EPYC, Intel Xeon).", "r²SCAN relaxation of the glass in the DFT code, 6 runs (117 atoms): 238 to 533 s each on 16 vCPUs (Intel Xeon).", "levels of the glass in the DFT code, once with HSE06 and twice with dielectric-dependent PBE0, 6 runs (117 atoms): 568 to 757 s each on 16 vCPUs (Intel Xeon).", "melt and quench of the insulator on the channel with PET-MAD, 10 runs (291 atoms): 993 to 1,577 s each on 16 vCPUs (AMD EPYC).", "r²SCAN relaxation of the stack in the DFT code, 10 runs (387 atoms): 249 to 673 s each on 16 vCPUs (Intel Xeon)."]}